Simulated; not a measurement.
{"formula": "MgH2", "space_group": "P4_2/mnm", "property": "the gap, split-off energies, and Rashba and valley splittings of an insulator", "method": {"name": "a study of the band edges with spin–orbit coupling, starting from the crystal as relaxed in r²SCAN", "program": "dft", "settings": {"functional": "r2SCAN"}, "run_in": "r²SCAN with spin–orbit coupling", "as_run": ["The DFT code calculated the crystal again in r²SCAN with spin–orbit coupling, self-consistently and with no atom moved."], "in_general": "The DFT code finds the band edges self-consistently with spin–orbit coupling, on the ground state's structure. A Rashba or other linear coefficient is half the slope at which the spins' branches part, from where time reversal joins them. In r²SCAN, split-off energies lie typically 5% under the measurements in Carrier and Wei (arXiv:cond-mat/0403409). One giant Rashba splitting matches Sakano's photoemission (arXiv:1205.3005). The gaps are too narrow. The DFT code gives the levels and spins. Our own scripts take their differences and slopes, and take the crystal field out of a split-off energy by Hopfield's model."}, "notes": ["The DFT code calculated the crystal again in r²SCAN with spin–orbit coupling, self-consistently and with no atom moved.", "The crystal has an inversion, which with time reversal keeps every level twofold, so no band's spins are split."], "structure": {"cell": {"a": 4.484, "c": 2.997}, "sites": [["Mg", "2a", 0, 0, 0], ["H", "4f", 0.3047, 0.3047, 0]], "relaxed_in": "r²SCAN", "starting_structure": "a measured one from the Crystallography Open Database"}, "values": {"band_gap_with_spin–orbit_coupling_in_r²SCAN_in_eV": 4.38, "split-off_energy_of_the_valence_edge_in_r²SCAN_in_eV": null, "spin_splitting_at_the_valence_edge_in_r²SCAN_in_meV": 0, "linear_coefficient_of_the_valence_edge's_spin_splitting_in_r²SCAN_in_eV_Å": 0, "share_of_Rashba's_pattern_in_the_valence_edge's_spins_in_r²SCAN_in_%": 0, "share_of_the_valence_edge's_spins_on_one_axis_in_r²SCAN_in_%": null, "overall_share_of_the_valence_edge's_spins_on_one_axis_in_r²SCAN_in_%": null, "split-off_energy_of_the_conduction_edge_in_r²SCAN_in_eV": null, "spin_splitting_at_the_conduction_edge_in_r²SCAN_in_meV": 0, "linear_coefficient_of_the_conduction_edge's_spin_splitting_in_r²SCAN_in_eV_Å": 0, "share_of_Rashba's_pattern_in_the_conduction_edge's_spins_in_r²SCAN_in_%": 0, "share_of_the_conduction_edge's_spins_on_one_axis_in_r²SCAN_in_%": null, "overall_share_of_the_conduction_edge's_spins_on_one_axis_in_r²SCAN_in_%": null, "valley_splitting_of_the_valence_edge_in_r²SCAN_in_meV": 0}, "notes_on_the_results": {"notes": ["Band gap with the coupling: 4.38 eV, indirect, from a point near k = (0.15, 0.15, 0.05) to a point near k = (0.4, 0.4, 0.5), against 4.38 eV without it. Here k is in the reciprocal axes of the conventional cell.", "Without the coupling, neither edge is a threefold level that lies clear of the other bands, so no split-off energy is given."]}, "run_times": {"this_calculation": ["r²SCAN+SOC single point with band energies (6 atoms, 144 k-points, with a search for the band edges over many further k-points): 22 s on 16 vCPUs (Intel Xeon)."]}}